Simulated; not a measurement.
{"material": "amorphous SiO₂/largely crystalline HfO₂ with an oxide layer of 50% Ga and 50% Lu", "family": "dipole layers between amorphous silica and largely crystalline hafnia", "design": {"dopant": "Ga", "codopant": "Lu", "share": 50}, "added_cations_1e14_per_cm2": {"Ga": 3.63, "Lu": 3.63}, "method": "Learned potentials made this structure. NEP89 quenched the two films, and PET-MAD relaxed them, and then, with every mass set to 25 u, melted the middle of the stack at 5000 K, held it at 3200 K for 4.5 ps, cooled it to 1400 K in 9 ps and then to 100 K, and relaxed it. r²SCAN at 500 eV (PAW, Γ point, dipole correction) then relaxed it for up to 12 steps, towards 0.12 eV/Å. Atoms tagged 0 stayed where the potentials put them, and those tagged 2 moved as one body. The undoped stacks' and crystalline oxides' values were calculated beforehand in the DFT code, with the same PAW files. A threshold shift is the vacuum step of a blank, which is the same stack with a layer of HfO₂, less this stack's.", "check_against_measurements": "This method missed its check: for six elements, differences between mean shifts were 0.32 V off, where 0.25 was allowed and predicting no change gives 0.44. That supports a large change's direction, and not its size. The other quantities are unchecked. No measured shift was compared for Ga. No measured shift was compared for Lu.", "limits": "There is no silicon channel, gate metal or fixed charge, and the layer was put at the interface by hand. The potentials have no explicit long-range electrostatics. PET-MAD's energies favour large dipoles more than r²SCAN's do, so it probably exaggerates differences between layers. The slab's free faces can set its gap. The melt's height is fixed by an assumed volume for each oxide, which the added thickness mostly repeats.", "note": "This is one small glass. Its step scatters from glass to glass by 0.6 to 1.2 V, depending on the layer, so only the mean of many is a prediction. A state's shares are as the DFT code divides it among the atoms, and another division would give other shares.", "zero_of_the_shifts": "The blank only adds HfO₂ to HfO₂, which should shift nothing, yet its vacuum step lies 0.26 ± 0.05 V from that of the stack with no layer, for an unknown cause. So the zero of these shifts is unsure by about that much, and those from the blank were mostly more negative than the measured ones.", "threshold_shift_of_all_cells_V": {"mean": 0.022, "standard_error": 0.071, "cells": 127, "mean_from_the_stack_with_no_layer": 0.288}, "r2SCAN": {"vacuum_step_hafnia_less_silica_eV": -1.416, "slab_gap_eV": 4.234, "highest_filled_state_shares": {"O": 0.92, "Si": 0.0, "Hf": 0.03, "Lu": 0.04, "Ga": 0.0}, "lowest_empty_state_shares": {"O": 0.41, "Si": 0.0, "Hf": 0.57, "Lu": 0.01, "Ga": 0.01}, "threshold_shift_V": 0.12, "largest_force_left_eV_per_angstrom": 0.061, "dopants": {"Ga": {"effective_coordination_number": 3.91, "oxygen_bond_angstrom": 1.846, "share_of_its_oxygens_on_Si": 0.57, "share_of_its_oxygens_on_Hf": 0.5}, "Lu": {"effective_coordination_number": 5.13, "oxygen_bond_angstrom": 2.211, "share_of_its_oxygens_on_Si": 0.2, "share_of_its_oxygens_on_Hf": 0.9}}, "Si_O_Si_bridges": 40, "oxygens_on_one_Si": 16, "O_O_bonds": 0}, "structure_from_the_learned_potentials": {"cell_angstrom": [10.5, 10.5, 29.0], "elements": "O O Si O O O O Si O O O Si O O O Si O Si Si O O O O O O O Si O Si Si O O O Si O O Si O Si O Si O O O O Si O O Si O Si O O O O Si O O Si O O Si Si O O Si Si O Si Si O O O O Hf O O O O O O O O O Hf Hf O Hf Hf O O Hf O Hf O O O Hf O Hf Hf O O O O O O Hf Hf O O O Hf Hf O O Hf O Hf O O Hf O O O Hf O O O O Hf Hf O Hf O O O Hf O O O O Hf Hf Lu O O O O Lu O Lu O O Lu O O Ga Ga O O Ga O Ga", "tags": "10001001100001100100101100100110101011111001100111110011100001001111001122121112221222121112211211212121222122111212121122221221111222112111212111111111111111111111", "positions_angstrom": [[6.305, 9.081, 9.97], [10.329, 9.98, 5.535], [3.38, 1.358, 6.238], [6.757, 5.049, 8.432], [0.982, 9.276, 9.817], [6.169, 8.656, 5.735], [4.841, 9.188, 7.917], [2.209, 8.895, 10.802], [2.621, 4.736, 11.025], [3.032, 5.545, 5.31], [8.821, 7.913, 5.611], [7.364, 7.682, 6.278], [7.902, 3.769, 6.463], [8.187, 7.429, 10.515], [3.163, 2.188, 10.561], [0.332, 0.782, 6.353], [10.494, 8.426, 7.643], [4.163, 2.099, 9.263], [10.331, 9.633, 8.732], [9.469, 2.91, 8.459], [9.064, 4.241, 10.923], [4.723, 3.605, 9.059], [4.68, 6.023, 9.871], [5.235, 0.908, 9.552], [10.488, 4.592, 6.755], [1.016, 7.548, 5.344], [10.096, 3.695, 9.755], [3.54, 8.05, 5.972], [9.413, 3.357, 6.898], [3.575, 6.077, 11.096], [4.484, 3.904, 14.197], [0.295, 0.471, 7.957], [0.701, 2.752, 10.45], [10.304, 8.426, 6.013], [2.503, 7.299, 10.93], [1.853, 0.997, 5.918], [0.173, 9.794, 12.809], [7.694, 8.074, 13.225], [6.499, 8.468, 18.776], [6.414, 4.148, 10.855], [2.076, 3.212, 11.201], [9.912, 2.078, 6.031], [6.963, 6.157, 5.975], [5.052, 6.196, 15.117], [0.57, 4.885, 9.169], [3.625, 4.202, 6.076], [1.872, 6.428, 7.475], [1.674, 9.48, 12.248], [7.672, 8.478, 9.355], [3.614, 9.521, 10.282], [5.669, 4.77, 9.582], [10.48, 0.944, 12.931], [3.558, 1.579, 7.845], [3.666, 2.724, 5.386], [8.116, 10.417, 17.507], [4.963, 9.803, 9.422], [4.456, 10.123, 17.817], [4.324, 0.111, 5.771], [2.386, 6.914, 5.992], [5.187, 4.408, 6.443], [7.48, 7.823, 7.878], [8.726, 7.833, 11.999], [4.714, 9.126, 6.316], [2.556, 3.998, 7.299], [7.814, 2.378, 12.322], [7.677, 3.908, 11.828], [4.056, 2.398, 14.697], [5.288, 1.461, 15.006], [6.7, 4.818, 6.82], [1.29, 4.928, 7.711], [7.308, 4.896, 13.082], [8.796, 9.658, 9.217], [6.506, 5.695, 23.626], [1.256, 8.449, 21.865], [4.347, 0.798, 19.36], [1.248, 5.722, 21.674], [4.428, 6.168, 12.425], [9.959, 9.773, 20.089], [10.153, 5.972, 15.316], [4.76, 8.451, 21.854], [4.759, 0.476, 21.669], [6.507, 0.445, 23.621], [10.488, 6.68, 18.746], [3.004, 5.697, 23.62], [10.009, 9.569, 22.163], [8.254, 1.732, 23.258], [3.123, 4.356, 20.041], [8.255, 6.981, 23.256], [8.938, 7.509, 14.73], [10.366, 9.242, 14.306], [8.021, 2.327, 19.255], [4.756, 1.734, 23.252], [4.755, 3.2, 21.863], [3.406, 5.151, 15.873], [5.219, 5.246, 17.673], [10.006, 8.134, 23.69], [3.069, 7.176, 16.693], [8.457, 0.458, 19.374], [6.504, 8.136, 23.677], [3.413, 8.418, 18.182], [4.756, 6.986, 23.247], [7.269, 3.113, 16.438], [6.504, 2.886, 23.687], [10.433, 0.886, 18.104], [1.252, 3.197, 21.862], [10.003, 5.692, 23.626], [8.262, 8.446, 21.865], [8.835, 4.369, 15.989], [10.001, 4.316, 22.156], [10.003, 2.884, 23.683], [7.794, 7.693, 19.284], [2.506, 1.529, 18.956], [8.754, 5.995, 19.525], [3.003, 4.317, 22.156], [1.508, 9.086, 17.907], [3.009, 8.136, 23.677], [1.219, 10.44, 19.392], [10.009, 0.444, 23.634], [9.825, 10.43, 16.258], [5.142, 7.691, 19.292], [3.004, 2.885, 23.683], [3.009, 9.568, 22.152], [8.262, 0.47, 21.678], [4.757, 5.721, 21.67], [2.795, 6.848, 19.431], [1.254, 1.732, 23.254], [3.01, 0.444, 23.619], [6.542, 9.911, 19.672], [10.154, 3.644, 17.115], [1.948, 4.914, 17.548], [4.566, 5.725, 19.592], [6.506, 4.317, 22.157], [8.252, 3.193, 21.863], [1.253, 6.983, 23.254], [3.064, 9.674, 20.014], [5.462, 2.05, 18.286], [8.253, 5.72, 21.674], [1.385, 5.343, 19.468], [7.687, 6.209, 15.613], [6.299, 8.266, 17.163], [1.252, 0.474, 21.674], [2.078, 5.592, 14.608], [6.513, 9.569, 22.152], [6.785, 3.574, 18.38], [0.854, 7.069, 16.824], [10.097, 4.507, 20.079], [3.147, 3.004, 15.992], [9.763, 6.787, 12.77], [6.398, 4.718, 20.037], [6.583, 1.059, 16.439], [0.791, 1.283, 15.592], [0.452, 5.089, 13.455], [1.54, 3.277, 12.76], [9.559, 9.229, 11.792], [1.401, 2.577, 17.247], [8.068, 5.136, 17.929], [3.12, 1.469, 13.771], [6.15, 6.535, 16.529], [5.556, 5.31, 13.541], [9.633, 8.405, 16.436], [8.428, 0.824, 15.087], [8.906, 1.878, 13.652], [9.65, 3.494, 14.262], [1.379, 1.768, 13.902]]}, "structure_after_r2SCAN": {"cell_angstrom": [10.5, 10.5, 29.0], "elements": "O O Si O O O O Si O O O Si O O O Si O Si Si O O O O O O O Si O Si Si O O O Si O O Si O Si O Si O O O O Si O O Si O Si O O O O Si O O Si O O Si Si O O Si Si O Si Si O O O O Hf O O O O O O O O O Hf Hf O Hf Hf O O Hf O Hf O O O Hf O Hf Hf O O O O O O Hf Hf O O O Hf Hf O O Hf O Hf O O Hf O O O Hf O O O O Hf Hf O Hf O O O Hf O O O O Hf Hf Lu O O O O Lu O Lu O O Lu O O Ga Ga O O Ga O Ga", "tags": "10001001100001100100101100100110101011111001100111110011100001001111001122121112221222121112211211212121222122111212121122221221111222112111212111111111111111111111", "positions_angstrom": [[6.339, 9.04, 9.975], [10.329, 9.98, 5.535], [3.38, 1.358, 6.238], [6.757, 5.049, 8.432], [1.032, 9.268, 9.778], [6.169, 8.656, 5.735], [4.841, 9.188, 7.917], [2.287, 8.876, 10.724], [2.622, 4.752, 11.086], [3.032, 5.545, 5.31], [8.821, 7.913, 5.611], [7.364, 7.682, 6.278], [7.902, 3.769, 6.463], [8.27, 7.406, 10.544], [3.223, 2.157, 10.524], [0.332, 0.782, 6.353], [10.494, 8.426, 7.643], [4.219, 2.078, 9.234], [10.331, 9.633, 8.732], [9.469, 2.91, 8.459], [9.102, 4.255, 10.828], [4.723, 3.605, 9.059], [4.763, 5.971, 9.921], [5.315, 0.906, 9.501], [10.488, 4.592, 6.755], [1.016, 7.548, 5.344], [10.147, 3.679, 9.736], [3.54, 8.05, 5.972], [9.413, 3.357, 6.898], [3.642, 6.066, 11.108], [4.815, 3.792, 14.052], [0.295, 0.471, 7.957], [0.747, 2.77, 10.496], [10.304, 8.426, 6.013], [2.594, 7.284, 10.865], [1.853, 0.997, 5.918], [0.338, 9.75, 12.743], [7.988, 7.944, 13.32], [7.212, 8.288, 18.688], [6.475, 3.999, 10.832], [2.169, 3.179, 11.183], [9.912, 2.078, 6.031], [6.963, 6.157, 5.975], [5.478, 6.047, 15.07], [0.619, 4.87, 9.174], [3.625, 4.202, 6.076], [1.872, 6.428, 7.475], [1.833, 9.431, 12.195], [7.714, 8.436, 9.378], [3.672, 9.543, 10.241], [5.727, 4.706, 9.606], [10.747, 0.895, 12.866], [3.558, 1.579, 7.845], [3.666, 2.724, 5.386], [8.636, 10.311, 17.435], [5.031, 9.799, 9.406], [5.171, 9.972, 17.757], [4.324, 0.111, 5.771], [2.386, 6.914, 5.992], [5.187, 4.408, 6.443], [7.48, 7.823, 7.878], [8.922, 7.735, 12.017], [4.714, 9.126, 6.316], [2.556, 3.998, 7.299], [8.022, 2.352, 12.306], [7.8, 3.857, 11.771], [4.502, 2.253, 14.55], [5.798, 1.405, 14.861], [6.7, 4.818, 6.82], [1.29, 4.928, 7.711], [7.484, 4.939, 12.934], [8.809, 9.647, 9.24], [7.251, 5.511, 23.574], [2.001, 8.265, 21.814], [4.996, 0.624, 19.319], [1.993, 5.538, 21.622], [4.468, 6.147, 12.459], [10.66, 9.577, 20.044], [10.592, 5.896, 15.247], [5.505, 8.267, 21.802], [5.504, 0.292, 21.617], [7.252, 0.261, 23.57], [11.188, 6.482, 18.656], [3.749, 5.513, 23.568], [10.754, 9.385, 22.111], [8.999, 1.548, 23.207], [3.857, 4.194, 20.004], [9.0, 6.797, 23.204], [9.33, 7.396, 14.753], [10.62, 9.181, 14.239], [8.678, 2.127, 19.252], [5.501, 1.55, 23.201], [5.5, 3.016, 21.812], [3.9, 4.936, 15.848], [5.86, 5.054, 17.63], [10.751, 7.95, 23.639], [3.681, 6.958, 16.701], [9.154, 0.269, 19.298], [7.249, 7.952, 23.626], [4.1, 8.229, 18.132], [5.501, 6.802, 23.196], [7.842, 2.919, 16.414], [7.249, 2.702, 23.635], [11.032, 0.666, 18.048], [1.997, 3.013, 21.811], [10.748, 5.508, 23.574], [9.007, 8.262, 21.814], [9.348, 4.228, 15.938], [10.746, 4.132, 22.104], [10.748, 2.7, 23.632], [8.513, 7.502, 19.166], [3.148, 1.326, 18.882], [9.458, 5.797, 19.469], [3.748, 4.133, 22.104], [2.21, 8.894, 17.846], [3.754, 7.952, 23.625], [1.893, 10.228, 19.308], [10.754, 0.26, 23.583], [10.265, 10.319, 16.141], [5.86, 7.512, 19.222], [3.748, 2.701, 23.631], [3.754, 9.384, 22.1], [9.006, 0.286, 21.626], [5.502, 5.537, 21.618], [3.522, 6.684, 19.404], [1.999, 1.548, 23.203], [3.755, 0.26, 23.568], [7.265, 9.699, 19.63], [10.775, 3.458, 16.901], [2.61, 4.638, 17.55], [5.295, 5.555, 19.554], [7.251, 4.133, 22.106], [8.997, 3.009, 21.811], [1.998, 6.799, 23.203], [3.762, 9.488, 19.95], [6.064, 1.916, 18.271], [8.998, 5.536, 21.622], [2.113, 5.188, 19.42], [8.154, 6.006, 15.594], [6.944, 8.09, 17.074], [1.996, 0.29, 21.622], [2.46, 5.472, 14.737], [7.258, 9.385, 22.1], [7.461, 3.366, 18.356], [1.453, 6.93, 16.705], [10.837, 4.331, 20.024], [3.66, 2.784, 15.908], [10.049, 6.711, 12.712], [7.138, 4.563, 19.99], [6.986, 0.876, 16.385], [1.271, 1.097, 15.5], [0.878, 5.052, 13.411], [1.833, 3.138, 12.781], [9.696, 9.168, 11.779], [1.962, 2.359, 17.19], [8.769, 4.908, 17.905], [3.543, 1.318, 13.652], [6.613, 6.371, 16.452], [5.759, 5.293, 13.406], [10.212, 8.287, 16.41], [8.832, 0.729, 15.002], [9.19, 1.855, 13.579], [9.952, 3.478, 14.11], [1.787, 1.562, 13.802]]}, "run_times": ["melt and quench of 2 cells with the learned potential PET-MAD, 64 runs (164 atoms): 2,019 to 6,539 s each on 4 vCPUs (AMD EPYC, Intel Xeon).", "r²SCAN relaxation, 128 runs (164 atoms): 152 to 1,283 s each on 16 vCPUs (AMD EPYC, Intel Xeon).", "HSE06 single point, 3 runs (164 atoms): 629 to 732 s each on 16 vCPUs (AMD EPYC)."]}